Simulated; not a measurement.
{"formula": "ScPd", "space_group": "Pm-3m", "property": "relaxed structure and ground state", "method": {"name": "PBEsol", "program": "VASP 6.6.1", "in_general": "The crystal is relaxed with density functional theory in VASP, a plane-wave PAW code, using PBEsol, a GGA functional, with spin. DFT starts from a learned potential's guess (PET-MAD or PET-OMat) where that lies near the starting structure, and from the starting structure too where the guess goes far. A few collinear magnetic orders are tried wherever a moment survives, and the relaxation keeps the starting symmetry unless such an order lowers it. All this is at 0 K, for perfectly ordered crystals, without zero-point energy, spin–orbit coupling, a Hubbard U or long-range dispersion forces. VASP gives the energies, forces and stresses, and our own optimiser moves the atoms and the cell, with the stress corrected for the finite cutoff."}, "structure": {"cell": {"a": 3.266}, "sites": [["Sc", "1a", 0, 0, 0], ["Pd", "1b", 0.5, 0.5, 0.5]], "relaxed_in": "PBEsol", "starting_structure": "a measured one from the Crystallography Open Database", "before_relaxation": {"space_group": "Pm-3m", "cell": {"a": 3.283}, "sites": [["Sc", "1a", 0, 0, 0], ["Pd", "1b", 0.5, 0.5, 0.5]]}}, "values": {"volume_Å3_per_atom": 17.42, "density_g_per_cm3": 7.22, "formation_energy_eV_per_atom": -0.902, "band_gap_eV": 0.0, "magnetic_order": "none"}, "measured": ["Measured at an unlisted temperature: a = 3.283 Å (Transactions of the Metallurgical Society of AIME 224, 1082, 1962; COD 1523179). The relaxed volume is 1.6% smaller."], "notes_on_the_results": {"notes": ["Relaxed ScPd: space group Pm-3m, 2 atoms in the primitive cell, 17.42 Å³ per atom, 7.22 g/cm³", "Neighbours: Sc has 8 Pd at 2.83 Å and 6 Sc at 3.27 Å. Pd has 8 Sc at 2.83 Å and 6 Pd at 3.27 Å.", "Formation energy: −0.902 eV per atom, from hcp Sc (space group P6_3/mmc) and fcc Pd (space group Fm-3m, ferromagnetic in PBEsol, unlike the real metal).", "Magnetism: no moments. No lower state came from starting with parallel spins.", "Band gap (PBEsol): none, so it is a metal. The density of states at the Fermi level, averaged over about 0.1 eV, is 0.67 per eV per atom."]}, "run_times": {"this_calculation": ["VASP, PBEsol single point, 3 runs (2 atoms, light settings): from 7 s (1,024 k-points) to 11 s (1,024 k-points, spin-polarised) on 16 vCPUs, summing to 28 s.", "The learned potential PET-OMat, finite-difference Hessian to precondition DFT's relaxation, 2 runs (2 atoms): 8 to 9 s each on 4 vCPUs (AMD EPYC).", "VASP, PBEsol relaxation, 2 runs (2 atoms, 3 steps): 20 s (3,456 k-points) and 22 s (1,372 k-points) on 16 vCPUs.", "VASP, PBEsol single point with band energies (2 atoms, 1,372 k-points, bands at 140 k-points): 13 s on 16 vCPUs (Intel Xeon).", "Together these used 23 vCPU-minutes."]}}